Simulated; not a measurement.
{"formula": "SrYCuTeS2", "space_group": "Cmcm", "property": "spin–orbit splittings at the band edges", "method": {"name": "r²SCAN with spin–orbit coupling", "program": "dft", "known_error": "In our tests on 11 semiconductors with no atom heavier than tellurium, r²SCAN's split-off energies were typically 5% under the measured ones (in Carrier and Wei, arXiv:cond-mat/0403409), while its gaps are usually too narrow, and its spin splittings have had only one test against measurement (Sakano et al., arXiv:1205.3005)."}, "notes": ["The bands, and so the gap, were made self-consistent with spin–orbit coupling, with no atom moved.", "The crystal has an inversion, which with time reversal keeps every level twofold, so no band's spins are split.", "Coordinates of k are in the reciprocal axes of the conventional cell.", "The remaining notes are on the crystal's structure and ground state.", "r²SCAN+rVV10 puts Cu's and Ag's filled d levels too high, so such a compound's gap is typically 0.6 to 1.1 eV too narrow, and can close."], "values": {"r²SCAN_gap_without_the_coupling_eV": 1.01, "r²SCAN_gap_with_the_coupling_eV": 0.97, "valence_top_at": "zone-boundary point k = (0, 1, 0)", "conduction_bottom_at": "zone-boundary point k = (0, 1, 0)", "valence_spin_splitting_meV": 0, "valence_spin_splitting_coefficient_α_eV_Å": 0, "conduction_spin_splitting_meV": 0, "conduction_spin_splitting_coefficient_α_eV_Å": 0}, "structure": {"cell": {"a": 4.014, "b": 13.889, "c": 10.936}, "sites": [["Sr", "4c", 0, 0.2136, 0.25], ["Y", "4a", 0, 0, 0], ["Cu", "4c", 0, 0.5209, 0.25], ["Te", "4c", 0, 0.9007, 0.25], ["S", "8f", 0, 0.3796, 0.5799]], "relaxed_in": "r²SCAN+rVV10", "starting_structure": "a calculated one from the Open Quantum Materials Database"}, "ground_state": {"method": "r²SCAN+rVV10", "program": "dft", "energy_above_hull_meV_per_atom": 67, "magnetic_order": "none"}, "notes_on_the_results": {"notes": ["Without the coupling, neither edge is a threefold level that lies clear of the other bands, so no split-off energy is given."]}, "run_times": {"this_property": ["r²SCAN single point, 2 runs (12 atoms): 19 s (48 k-points) and 20 s (144 k-points) on 4 vCPUs (AMD EPYC).", "r²SCAN single point with band energies, 2 runs (12 atoms, 48 k-points): 12 s (bands at 8 k-points) and 22 s (bands at 52 k-points) on 4 vCPUs (AMD EPYC).", "r²SCAN+SOC single point with band energies (12 atoms, 48 k-points, with a search for the band edges over many further k-points): 19 s on 16 vCPUs (AMD EPYC).", "Together these used 9.9 vCPU-minutes."]}}